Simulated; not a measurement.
{"formula": "Ag2CdF6", "space_group": "P-1", "property": "band gap", "method": {"name": "HSE06, without phonons or spin–orbit coupling", "program": "dft", "known_error": "We have no test on such magnets, and in our tests on 44 magnetic insulators of 3d metals HSE06 missed the measured gap by 0.7 eV on average."}, "notes": ["Whether the gap is direct is judged in the zone of the magnetic cell, which is twice as large as the crystal's primitive cell and folds its bands.", "The remaining notes are on the crystal's structure and ground state.", "r²SCAN can choose the wrong magnetic order, or give one to a crystal that really has none."], "caution": "The crystal's structure or ground state is in some doubt; see the notes after the results.", "values": {"band_gap_eV": 2.86, "gap_type": "indirect", "least_direct_gap_eV": 2.94, "sizes_of_the_largest_moments_within_atomic_spheres_μB": {"Ag": 0.62, "F": 0.11}}, "structure": {"cell": {"a": 3.915, "b": 5.48, "c": 6.228, "alpha": 104.42, "beta": 105.38, "gamma": 98.21}, "sites": [["Ag", "2i", 0.3501, 0.3338, 0.6688], ["Cd", "1a", 0, 0, 0], ["F", "2i", 0.1305, 0.8883, 0.3332], ["F", "2i", 0.1932, 0.3894, 0.3284], ["F", "2i", 0.4704, 0.7584, 0.0123]], "relaxed_in": "r²SCAN", "starting_structure": "a calculated one from the Alexandria database"}, "ground_state": {"method": "r²SCAN", "program": "dft", "energy_above_hull_meV_per_atom": 48, "band_gap_eV": 1.11, "magnetic_order": "antiferromagnetic"}, "notes_on_the_results": {"notes": ["The remaining notes are on the crystal's structure and ground state.", "The crystal's relaxation began in space group C2/m with 9 atoms in the primitive cell, and didn't keep that symmetry.", "A non-collinear magnetic order, of which none was calculated, is likely to be lower."]}, "run_times": {"this_property": ["HSE06 single point with band energies (18 atoms, 30 k-points, bands at 11 k-points, spin-polarised): 74 s on 16 vCPUs (Intel Xeon).", "PBEsol+U single point (18 atoms, 16 k-points, spin-polarised): 10 s on 4 vCPUs (Intel Xeon).", "PBEsol+U single point (18 atoms, 16 k-points, spin-polarised): 7 s on 16 vCPUs (Intel Xeon).", "PBEsol+U search for the lowest filling of the orbitals (18 atoms, 16 k-points, spin-polarised, light settings): 25 s on 4 vCPUs (Intel Xeon).", "HSE06 single point with band energies (18 atoms, 30 k-points, bands at 11 k-points, spin-polarised): 7.5 min on 16 vCPUs (Intel Xeon).", "Together these used 2.4 vCPU-hours."]}}